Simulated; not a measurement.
{"formula": "Ca3HoSb3", "space_group": "Cc", "property": "band gap", "method": {"name": "HSE06, without phonons or spin–orbit coupling, but for the values that name the coupling", "program": "our DFT code", "known_error": "In our tests on six semiconductors with 4f electrons in the core, HSE06's gap was narrower than the measured one, mostly an edge of absorption, by 0.35 eV on average and by up to 0.6."}, "notes": ["HSE06's band edges were sought on its k-mesh, at points where the ground state's bands lie at or near their edges, and where its own levels pointed to a narrower gap. So a place that symmetry doesn't fix is usually taken from those bands, and is only rough.", "Real 4f levels can lie within the gap, and absorb light below it.", "Coordinates of k are in the reciprocal axes of the conventional cell.", "The remaining notes are on the crystal's structure and ground state.", "Ho is calculated as trivalent, with its 4f electrons held in the core, so their moment and levels are left out. Its PAW file is pslibrary's, regenerated with an added f projector that was set by agreement with VASP.", "The ground state's values with spin–orbit coupling are our DFT code's without it, plus the changes that VASP finds in r²SCAN, since our DFT code can't add it with our PAW files that hold 4f electrons in the core."], "caution": "The crystal's structure or ground state is in some doubt; see the notes after the results.", "values": {"band_gap_eV": 0.97, "gap_type": "indirect", "valence_top_at": "Γ", "conduction_bottom_at": "near k = (0.25, 0.58, −0.58)", "least_direct_gap_eV": 1.27, "least_direct_gap_at": "Γ", "band_gap_with_spin_orbit_eV": 0.79, "least_direct_gap_with_spin_orbit_eV": 1.07}, "structure": {"cell": {"a": 9.353, "b": 13.131, "c": 8.121, "beta": 125.07}, "sites": [["Ca", "4a", 0, 0.0005, 0], ["Ca", "4a", 0.1, 0.2481, 0.2121], ["Ca", "4a", 0.3141, 0.1791, 0.847], ["Ho", "4a", 0.0682, 0.4264, 0.8522], ["Sb", "4a", 0.2408, 0.3811, 0.603], ["Sb", "4a", 0.3188, 0.06, 0.483], ["Sb", "4a", 0.4268, 0.31, 0.2226]], "relaxed_in": "r²SCAN+rVV10", "starting_structure": "a guess, made by putting other elements into another crystal's structure, and relaxing or resizing it with learned potentials"}, "ground_state": {"method": "r²SCAN+rVV10", "program": "our DFT code", "energy_above_hull_meV_per_atom": 0, "band_gap_eV": 0.76, "band_gap_with_spin_orbit_eV": 0.58, "magnetic_order_without_4f_moments": "none"}, "notes_on_the_results": {"notes": ["The gap with spin–orbit coupling is HSE06's, less the 0.18 eV that the coupling takes from the gap in VASP's r²SCAN on this structure. That is only an estimate, and may be too wide, since VASP's band edges weren't searched for. The least direct gap with it is estimated in the same way. The coupling can't be added in our DFT code, since our PAW files with 4f electrons in the core are only scalar-relativistic.", "The remaining notes are on the crystal's structure and ground state.", "The ground state's band edges weren't searched for again with spin–orbit coupling, so its gap with that may be too wide."]}, "run_times": {"this_property": ["Our DFT code, HSE06 single point with band energies (14 atoms, 32 k-points, bands at 2 k-points): 6.9 min on 16 vCPUs (Intel Xeon)."]}}